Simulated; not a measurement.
{"formula": "La2ScSi2", "space_group": "Immm", "property": "a calculation that gave no result", "of": {"calculation": "magnetocrystalline anisotropy", "settings": {"functional": "r2SCAN", "self-consistent": false}}, "method": {"name": "magnetocrystalline anisotropy, for the crystal as relaxed in r²SCAN", "program": "dft"}, "notes": ["The remaining notes are on the crystal's structure and ground state.", "r²SCAN can give a metal moments that are too large, or that the real one lacks, and can choose the wrong order."], "caution": "The crystal's structure or ground state is in some doubt; see the notes after the results.", "structure": {"cell": {"a": 4.315, "b": 6.142, "c": 9.728}, "sites": [["La", "4i", 0, 0, 0.2952], ["Sc", "2b", 0, 0.5, 0.5], ["Si", "4g", 0, 0.2931, 0]], "relaxed_in": "r²SCAN", "starting_structure": "a calculated one from the Alexandria database"}, "ground_state": {"method": "r²SCAN", "program": "dft", "energy_above_hull_meV_per_atom": 29, "magnetic_order": "antiferromagnetic"}, "notes_on_the_results": {"notes": ["The anisotropy is not settled, since the spins' response to spin–orbit coupling could not be solved.", "The remaining notes are on the crystal's structure and ground state.", "Another structure of this formula, one from the Materials Project in space group P4/mbm, lies 13 meV per atom below the crystal.", "In its magnetic order, a distortion shifts atoms by up to 0.01 Å, which is averaged out in the structure that is given."]}, "run_times": {"this_calculation": ["r²SCAN single point with force-theorem magnetic anisotropy, stopped by an error, 2 runs (10 atoms, 180 k-points, spin-polarised): 95 s to 2.5 min each on 16 vCPUs (Intel Xeon)."]}}